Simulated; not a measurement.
{"material": "amorphous Si₈₅H₈C₇ at 2.114 g/cm³", "nominal_atomic_percent": {"C": 7.0, "H": 8.0, "Si": 85.0}, "how_its_cells_were_made": "Learned potentials (NEPs) cooled 6 melts of about 105 atoms (starting temperature 2400 to 2500 K) at 5.3 to 89 K/ps, at the stated density. Of several coolings of each, the amorphous one of lowest energy was annealed by the learned potential PET-MAD. The amorphous ones were 5 from NEP89 and 1 from the NEP fitted to PBEsol. VASP, in r²SCAN+rVV10 without spin, then relaxed each glass's atoms at 0 K. Springs hindered gas molecules from forming while it was hot. The density is an input. So fast a quench leaves far more dangling bonds than a real film has, and the composition may really crystallise or unmix.", "cell": "Number 2 of 6. One cell's values scatter about the glass's.", "atoms_in_the_cell": {"C": 8, "H": 8, "Si": 89}, "structure": {"method": "A learned potential's quench, last relaxed in r²SCAN+rVV10 by our DFT code.", "cubic_cell_side_angstrom": 12.693, "positions_angstrom": {"C": [[0.34, 1.17, 7.18], [6.11, 0.23, 9.78], [6.8, 0.16, 8.36], [8.25, 0.74, 8.44], [6.97, 3.37, 9.54], [5.45, 6.23, 11.71], [6.65, 5.64, 11.87], [5.68, 2.66, 11.91]], "H": [[7.33, 7.25, 1.36], [5.36, 7.29, 11.98], [6.43, 8.95, 3.86], [6.83, 4.3, 6.98], [6.19, 0.8, 7.7], [7.21, 4.78, 2.05], [5.42, 7.13, 1.76], [8.21, 10.33, 4.54]], "Si": [[5.49, 11.84, 5.15], [9.8, 7.41, 4.55], [11.57, 9.43, 9.65], [1.06, 8.77, 10.35], [12.54, 6.58, 7.34], [0.71, 0.8, 11.56], [6.31, 1.22, 0.19], [0.4, 1.62, 5.31], [0.94, 6.44, 5.22], [7.13, 11.39, 6.94], [5.63, 2.09, 10.07], [8.31, 1.73, 1.3], [11.23, 9.77, 0.42], [0.01, 5.01, 10.95], [2.33, 12.6, 9.89], [0.17, 2.81, 8.18], [12.02, 7.34, 3.57], [7.25, 12.47, 11.3], [11.1, 3.9, 3.26], [9.05, 3.36, 12.49], [11.61, 1.66, 2.17], [9.22, 0.07, 6.92], [9.33, 9.75, 3.75], [11.61, 11.96, 12.03], [11.65, 4.4, 6.99], [4.68, 9.65, 9.77], [2.05, 10.1, 6.61], [10.53, 6.07, 10.7], [11.66, 5.66, 1.83], [9.34, 10.67, 1.48], [3.78, 5.46, 11.44], [9.4, 1.66, 5.18], [3.2, 5.49, 9.13], [2.19, 9.0, 12.54], [7.04, 3.88, 11.42], [9.85, 5.52, 0.21], [11.72, 12.46, 7.53], [1.91, 10.04, 2.0], [5.4, 9.97, 3.51], [7.54, 10.5, 12.6], [9.21, 5.02, 4.5], [4.9, 5.2, 4.16], [11.31, 0.6, 4.2], [10.37, 8.38, 11.26], [3.39, 8.78, 3.37], [4.11, 6.74, 2.37], [2.47, 12.44, 2.16], [2.51, 10.03, 8.99], [2.66, 6.7, 0.44], [1.11, 6.51, 9.38], [7.13, 4.43, 3.51], [6.92, 4.85, 8.38], [12.35, 10.43, 6.37], [3.9, 3.23, 12.19], [9.21, 7.76, 6.91], [2.47, 3.3, 8.29], [0.08, 4.01, 4.95], [10.09, 0.22, 1.01], [12.33, 2.66, 10.42], [5.04, 7.13, 6.11], [4.6, 11.88, 10.26], [7.68, 2.1, 3.56], [7.06, 8.87, 7.04], [12.41, 9.51, 2.53], [10.04, 2.36, 10.6], [9.46, 3.75, 6.69], [2.83, 8.04, 5.51], [0.93, 5.13, 0.59], [5.6, 10.58, 1.21], [6.47, 8.29, 9.26], [3.24, 2.21, 10.15], [5.57, 1.07, 3.66], [5.21, 6.43, 8.38], [7.87, 6.75, 0.06], [3.24, 12.12, 6.01], [11.12, 11.71, 9.73], [8.0, 8.58, 11.26], [2.51, 3.25, 1.42], [11.4, 10.86, 4.21], [8.54, 2.6, 8.73], [3.8, 2.8, 3.64], [4.19, 10.14, 12.02], [4.85, 0.09, 1.63], [1.12, 1.38, 1.13], [9.15, 5.83, 8.43], [11.32, 8.62, 7.49], [2.18, 0.86, 7.68], [9.16, 0.23, 10.04], [2.39, 0.86, 4.31]]}}, "density": {"method": "It's an input.", "g_per_cm3": 2.11}, "pressure": {"method": "The static pressure at that density, in r²SCAN+rVV10 by our DFT code.", "known_error": "It was within 1.5 GPa of VASP's in 19 films. It depends on the quench, and isn't a prediction of a deposited film's stress.", "gpa": -3.9}, "thermal_conductivity": {"method": "Calculated by the harmonic theory of Allen and Feldman, in r²SCAN+rVV10 without spin, by our plane-wave PAW DFT code. That relaxed the cell's atoms again at its volume, to 0.003 eV/Å, and found its force constants by perturbation theory, at 500 eV and the k-point (¼, ¼, ¼). They were interpolated to 4×4×4 wavevectors. The long-ranged forces of the Born charges are left out in this cell, where the filled and empty levels at that k-point, which may be a defect's, lie within 0.5 eV, and the levels there are smeared by 0.05 eV. A mode's diffusivity sums its couplings to the others by the heat flux, and we gave that sum's delta function a Gaussian's standard deviation of 1.1 meV, which is four spacings of the lower half of the modes. The modes have Bose–Einstein statistics, and the structure is frozen at every temperature. Anharmonicity, the long free paths of sound waves, any electrons' heat and a film's interfaces are left out.", "known_error": "It failed its check, and can read far too low. For 17 films of silicon nitride, silicon and carbon at room temperature, it gave a median 0.7 of the measured value, and 0.4 to 1.0 for eight in ten. It told them apart no better than one constant does. Hydrogenated silicon came out at a third of the measured value, and a bulk diamond-like carbon at under a tenth. Three carbon films read 0.8 to 1.5 at room temperature, and 0.4 to 0.9 at 100 K.", "cautions": ["Some of these results are doubtful; see the notes after them."], "at_300_k_w_per_m_k": 0.662, "along_x_y_and_z_at_300_k_w_per_m_k": [0.656, 0.705, 0.627], "by_temperature_w_per_m_k": {"100 K": 0.416, "150 K": 0.536, "200 K": 0.602, "250 K": 0.639, "300 K": 0.662, "400 K": 0.688, "500 K": 0.7, "600 K": 0.707}, "notes_on_the_results": {"cautions": ["In this cell, halving or doubling the Gaussian changes the value at 300 K by 10%.", "In this cell, halving or doubling the Gaussian changes the value at 100 K by 16%."]}}, "run_times": ["r²SCAN+rVV10 relaxation, perturbation theory and Allen–Feldman sums in our DFT code (105 atoms): 1,501 s on 16 vCPUs (AMD EPYC)."]}